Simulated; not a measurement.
{"material": "amorphous SiO₂/largely crystalline HfO₂ with an oxide layer of 50% Na and 50% Zr", "family": "dipole layers between amorphous silica and largely crystalline hafnia", "design": {"dopant": "Zr", "codopant": "Na", "share": 50}, "added_cations_1e14_per_cm2": {"Na": 3.63, "Zr": 3.63}, "method": "Learned potentials made this structure. NEP89 quenched the two films, and PET-MAD relaxed them, and then, with every mass set to 25 u, melted the middle of the stack at 5000 K, held it at 3200 K for 4.5 ps, cooled it to 1400 K in 9 ps and then to 100 K, and relaxed it. r²SCAN at 500 eV (PAW, Γ point, dipole correction) then relaxed it for up to 12 steps, towards 0.12 eV/Å. Atoms tagged 0 stayed where the potentials put them, and those tagged 2 moved as one body. The undoped stacks' and crystalline oxides' values were calculated beforehand in the DFT code, with the same PAW files. A threshold shift is the vacuum step of a blank, which is the same stack with a layer of HfO₂, less this stack's.", "check_against_measurements": "This method missed its check: for six elements, differences between mean shifts were 0.32 V off, where 0.25 was allowed and predicting no change gives 0.44. That supports a large change's direction, and not its size. The other quantities are unchecked. No measured shift was compared for Na. No measured shift was compared for Zr.", "limits": "There is no silicon channel, gate metal or fixed charge, and the layer was put at the interface by hand. The potentials have no explicit long-range electrostatics. PET-MAD's energies favour large dipoles more than r²SCAN's do, so it probably exaggerates differences between layers. The slab's free faces can set its gap. The melt's height is fixed by an assumed volume for each oxide, which the added thickness mostly repeats.", "note": "This is one small glass. Its step scatters from glass to glass by 0.6 to 1.2 V, depending on the layer, so only the mean of many is a prediction. A state's shares are as the DFT code divides it among the atoms, and another division would give other shares.", "zero_of_the_shifts": "The blank only adds HfO₂ to HfO₂, which should shift nothing, yet its vacuum step lies 0.26 ± 0.05 V from that of the stack with no layer, for an unknown cause. So the zero of these shifts is unsure by about that much, and those from the blank were mostly more negative than the measured ones.", "threshold_shift_of_all_cells_V": {"mean": -0.966, "standard_error": 0.083, "cells": 127, "mean_from_the_stack_with_no_layer": -0.701}, "r2SCAN": {"vacuum_step_hafnia_less_silica_eV": -0.448, "slab_gap_eV": 4.263, "highest_filled_state_shares": {"O": 0.95, "Si": 0.0, "Hf": 0.03, "Na": 0.0, "Zr": 0.02}, "lowest_empty_state_shares": {"O": 0.42, "Si": 0.03, "Hf": 0.28, "Na": 0.08, "Zr": 0.18}, "threshold_shift_V": -0.52, "largest_force_left_eV_per_angstrom": 0.325, "dopants": {"Na": {"effective_coordination_number": 4.59, "oxygen_bond_angstrom": 2.41, "share_of_its_oxygens_on_Si": 0.59, "share_of_its_oxygens_on_Hf": 0.35}, "Zr": {"effective_coordination_number": 5.26, "oxygen_bond_angstrom": 2.098, "share_of_its_oxygens_on_Si": 0.25, "share_of_its_oxygens_on_Hf": 0.65}}, "Si_O_Si_bridges": 45, "oxygens_on_one_Si": 6, "O_O_bonds": 0}, "structure_from_the_learned_potentials": {"cell_angstrom": [10.5, 10.5, 28.0], "elements": "O O O Si O O Si O O Si Si Si O O Si Si O Si O Si O Si Si Si O O Si O Si O O O Si Si O O Si O O Si O O Si O O O O O O O O O O Si O Si Si O O Si O O O O O O O O Si O O O O Hf Hf O O O O O O O O Hf Hf O O Hf O O O Hf O O O O Hf Hf O O O O Hf O Hf O O O Hf O Hf Hf O O O O O Hf Hf Hf O O O Hf Hf O O Hf O Hf O O O Hf O Hf O O O O Hf O Hf O O O Na Na O Na O O Zr O O O Zr Zr O O Na Zr", "tags": "011011110011110001000010000011011101011110111101000011001110011110001010212112212221211212111111112222111222212212111221122122111222221121122211111111111111111111", "positions_angstrom": [[9.99, 1.163, 5.227], [6.588, 1.137, 10.83], [4.523, 7.269, 13.691], [6.334, 0.602, 7.016], [10.403, 8.332, 9.154], [7.905, 5.416, 12.245], [8.291, 3.926, 11.758], [0.513, 9.322, 11.353], [8.33, 4.993, 7.719], [7.31, 4.896, 8.983], [10.494, 1.638, 9.082], [4.126, 8.726, 9.678], [8.374, 9.797, 10.661], [0.826, 2.582, 10.091], [10.016, 8.405, 7.607], [2.273, 7.023, 6.837], [2.165, 5.665, 5.938], [7.722, 6.734, 11.349], [5.89, 4.426, 8.303], [10.462, 2.546, 6.016], [2.137, 4.033, 8.008], [7.879, 7.685, 5.793], [3.741, 3.99, 11.4], [8.198, 4.75, 6.102], [9.816, 9.944, 7.106], [5.176, 10.099, 6.464], [4.969, 8.501, 6.686], [7.59, 0.715, 5.998], [5.011, 0.961, 11.262], [7.39, 6.332, 9.791], [8.616, 7.689, 7.231], [4.387, 2.508, 11.191], [0.836, 3.881, 11.032], [9.43, 9.204, 11.777], [2.608, 6.528, 8.362], [7.711, 3.84, 10.201], [9.007, 10.452, 5.781], [2.19, 3.848, 12.004], [3.637, 4.705, 9.965], [7.693, 0.489, 9.807], [3.774, 9.273, 15.072], [3.49, 7.952, 6.242], [4.889, 6.855, 12.156], [9.006, 7.63, 11.724], [8.932, 1.491, 9.515], [6.377, 8.893, 15.285], [8.546, 9.016, 5.03], [9.917, 3.92, 11.733], [6.987, 0.029, 8.381], [0.841, 7.789, 6.886], [8.214, 6.169, 5.259], [1.482, 3.083, 5.655], [4.169, 7.586, 10.882], [4.946, 8.131, 15.089], [6.249, 7.796, 5.948], [5.566, 3.624, 6.904], [2.349, 5.157, 9.123], [6.401, 7.402, 11.988], [0.836, 0.278, 9.163], [2.477, 4.132, 6.423], [10.492, 2.224, 7.598], [7.793, 3.002, 12.978], [4.556, 10.221, 10.253], [2.524, 8.903, 9.452], [4.598, 5.182, 12.218], [5.664, 2.043, 7.216], [4.088, 3.887, 6.276], [4.992, 8.235, 8.275], [1.015, 9.328, 9.815], [6.736, 4.058, 5.855], [1.064, 5.209, 10.108], [9.41, 3.754, 5.672], [3.498, 0.264, 20.957], [8.984, 0.253, 18.871], [2.085, 5.52, 21.442], [2.355, 5.463, 19.223], [2.388, 2.017, 19.314], [8.706, 2.022, 22.921], [8.708, 9.018, 22.922], [10.103, 5.516, 19.123], [0.97, 0.271, 21.156], [6.221, 3.772, 21.157], [0.648, 9.021, 22.968], [1.757, 3.627, 15.12], [10.002, 0.27, 22.549], [7.58, 5.41, 19.105], [10.27, 7.175, 17.26], [2.086, 9.02, 21.442], [4.97, 7.035, 16.327], [8.707, 5.522, 22.924], [0.556, 9.064, 15.556], [9.064, 3.768, 18.837], [5.279, 3.681, 17.17], [4.855, 5.635, 18.697], [3.44, 2.76, 14.401], [0.025, 3.779, 17.283], [3.666, 7.274, 18.835], [6.347, 1.999, 17.74], [8.749, 7.265, 20.964], [3.456, 9.018, 22.915], [8.75, 0.266, 20.965], [0.648, 2.021, 22.969], [0.998, 9.026, 17.563], [4.886, 8.887, 18.695], [1.069, 5.621, 17.567], [6.222, 0.273, 21.156], [3.496, 3.768, 20.958], [0.968, 3.77, 21.154], [4.749, 7.27, 22.543], [8.792, 1.504, 15.072], [7.338, 9.022, 21.449], [2.084, 2.022, 21.441], [10.307, 0.322, 17.268], [5.896, 2.021, 22.97], [2.518, 3.532, 17.19], [1.215, 1.75, 15.64], [10.115, 2.008, 19.156], [4.749, 0.27, 22.542], [10.002, 3.77, 22.548], [1.091, 1.943, 17.729], [10.357, 3.906, 14.435], [0.971, 7.27, 21.155], [6.223, 7.272, 21.158], [3.802, 3.792, 18.743], [4.749, 3.77, 22.542], [5.896, 5.52, 22.97], [7.51, 7.347, 17.334], [6.448, 9.18, 17.407], [2.314, 7.399, 17.394], [7.336, 2.022, 21.448], [3.454, 2.019, 22.912], [3.456, 5.522, 22.913], [0.649, 5.519, 22.968], [10.002, 7.27, 22.547], [2.385, 9.039, 19.352], [8.931, 7.235, 18.829], [3.498, 7.266, 20.957], [7.59, 2.02, 19.343], [10.096, 8.99, 19.045], [8.747, 3.769, 20.965], [7.337, 5.521, 21.45], [5.896, 9.023, 22.97], [3.754, 0.234, 18.817], [7.22, 5.129, 15.355], [4.765, 0.528, 12.803], [5.144, 0.41, 17.212], [7.311, 0.644, 13.458], [2.097, 7.587, 14.865], [1.64, 0.351, 13.55], [8.444, 7.353, 15.159], [7.857, 3.46, 17.17], [1.743, 5.518, 15.626], [10.446, 0.279, 14.824], [2.349, 0.205, 17.423], [7.63, 0.312, 17.359], [4.88, 2.054, 19.135], [3.323, 0.688, 14.31], [6.479, 5.452, 17.238], [7.576, 9.056, 19.272], [9.274, 9.884, 13.222], [5.021, 4.602, 14.549], [8.573, 3.466, 14.964]]}, "structure_after_r2SCAN": {"cell_angstrom": [10.5, 10.5, 28.0], "elements": "O O O Si O O Si O O Si Si Si O O Si Si O Si O Si O Si Si Si O O Si O Si O O O Si Si O O Si O O Si O O Si O O O O O O O O O O Si O Si Si O O Si O O O O O O O O Si O O O O Hf Hf O O O O O O O O Hf Hf O O Hf O O O Hf O O O O Hf Hf O O O O Hf O Hf O O O Hf O Hf Hf O O O O O Hf Hf Hf O O O Hf Hf O O Hf O Hf O O O Hf O Hf O O O O Hf O Hf O O O Na Na O Na O O Zr O O O Zr Zr O O Na Zr", "tags": "011011110011110001000010000011011101011110111101000011001110011110001010212112212221211212111111112222111222212212111221122122111222221121122211111111111111111111", "positions_angstrom": [[9.99, 1.163, 5.227], [6.692, 1.151, 10.774], [4.548, 7.201, 13.542], [6.334, 0.602, 7.016], [10.45, 8.285, 9.142], [8.469, 5.323, 11.988], [8.338, 3.77, 11.604], [0.488, 9.402, 11.268], [8.33, 4.993, 7.719], [7.31, 4.896, 8.983], [10.637, 1.545, 9.031], [4.22, 8.678, 9.712], [8.321, 9.637, 10.486], [1.116, 2.433, 9.974], [10.016, 8.405, 7.607], [2.273, 7.023, 6.837], [2.165, 5.665, 5.938], [7.918, 6.635, 11.306], [5.89, 4.426, 8.303], [10.462, 2.546, 6.016], [2.137, 4.033, 8.008], [7.879, 7.685, 5.793], [3.776, 3.855, 11.385], [8.198, 4.75, 6.102], [9.816, 9.944, 7.106], [5.176, 10.099, 6.464], [4.969, 8.501, 6.686], [7.59, 0.715, 5.998], [5.13, 0.927, 11.249], [7.458, 6.329, 9.767], [8.616, 7.689, 7.231], [4.406, 2.412, 11.027], [0.841, 3.686, 10.944], [9.403, 9.244, 11.647], [2.608, 6.528, 8.362], [7.638, 3.767, 10.114], [9.007, 10.452, 5.781], [2.176, 3.773, 11.993], [3.57, 4.663, 10.002], [7.757, 0.463, 9.76], [3.834, 9.321, 14.712], [3.49, 7.952, 6.242], [5.017, 6.68, 12.093], [9.064, 7.664, 11.779], [9.095, 1.358, 9.534], [6.503, 8.95, 14.707], [8.546, 9.016, 5.03], [9.88, 3.328, 11.422], [6.987, 0.029, 8.381], [0.841, 7.789, 6.886], [8.214, 6.169, 5.259], [1.482, 3.083, 5.655], [4.404, 7.473, 10.813], [5.028, 8.259, 14.739], [6.249, 7.796, 5.948], [5.566, 3.624, 6.904], [2.314, 5.145, 9.137], [6.578, 7.044, 12.094], [0.978, 0.175, 8.983], [2.477, 4.132, 6.423], [10.492, 2.224, 7.598], [7.67, 3.099, 12.876], [4.668, 10.153, 10.279], [2.599, 8.808, 9.602], [4.69, 5.036, 12.142], [5.664, 2.043, 7.216], [4.088, 3.887, 6.276], [4.992, 8.235, 8.275], [1.084, 9.289, 9.775], [6.736, 4.058, 5.855], [0.998, 5.086, 10.105], [9.41, 3.754, 5.672], [3.813, 0.376, 20.27], [9.28, 0.375, 18.181], [2.401, 5.633, 20.755], [2.686, 5.603, 18.558], [2.674, 2.11, 18.604], [9.022, 2.134, 22.235], [9.024, 9.13, 22.236], [10.451, 5.605, 18.445], [1.286, 0.384, 20.47], [6.537, 3.885, 20.47], [0.964, 9.134, 22.282], [2.031, 3.857, 14.288], [10.317, 0.383, 21.862], [7.914, 5.556, 18.508], [10.59, 7.287, 16.609], [2.402, 9.133, 20.755], [5.197, 7.412, 16.166], [9.022, 5.635, 22.237], [0.77, 9.169, 14.916], [9.359, 3.901, 18.208], [5.509, 3.764, 16.512], [5.174, 5.694, 18.141], [3.771, 2.867, 13.867], [0.116, 3.924, 16.47], [4.021, 7.403, 18.12], [6.599, 2.089, 17.113], [9.065, 7.378, 20.278], [3.772, 9.131, 22.228], [9.065, 0.378, 20.279], [0.963, 2.134, 22.283], [1.283, 9.09, 16.864], [5.192, 9.098, 18.22], [1.407, 5.715, 16.884], [6.538, 0.386, 20.47], [3.812, 3.88, 20.272], [1.284, 3.883, 20.467], [5.065, 7.383, 21.857], [9.125, 1.783, 14.683], [7.653, 9.134, 20.763], [2.4, 2.134, 20.754], [10.639, 0.456, 16.602], [6.211, 2.133, 22.283], [2.669, 3.797, 16.6], [1.486, 2.012, 14.962], [10.419, 2.158, 18.457], [5.065, 0.382, 21.855], [10.317, 3.882, 21.861], [1.366, 2.134, 17.027], [10.62, 4.144, 13.724], [1.287, 7.382, 20.469], [6.538, 7.385, 20.472], [4.076, 3.914, 18.093], [5.065, 3.883, 21.856], [6.212, 5.633, 22.284], [7.82, 7.445, 16.707], [6.695, 9.221, 16.859], [2.592, 7.471, 16.754], [7.652, 2.134, 20.762], [3.77, 2.131, 22.225], [3.772, 5.634, 22.227], [0.965, 5.632, 22.282], [10.317, 7.382, 21.861], [2.67, 9.223, 18.593], [9.267, 7.348, 18.162], [3.814, 7.379, 20.27], [7.902, 2.095, 18.671], [10.397, 9.119, 18.35], [9.062, 3.882, 20.279], [7.652, 5.634, 20.764], [6.212, 9.135, 22.283], [4.013, 0.371, 18.121], [7.511, 5.318, 14.851], [4.973, 0.574, 12.799], [5.396, 0.522, 16.518], [7.274, 0.599, 13.603], [2.187, 7.741, 13.976], [1.89, 0.423, 13.133], [8.407, 7.479, 14.38], [8.029, 3.655, 16.661], [2.022, 5.687, 14.916], [10.655, 0.432, 14.307], [2.704, 0.448, 16.556], [7.882, 0.375, 16.703], [5.17, 2.153, 18.498], [3.38, 0.825, 14.257], [6.777, 5.543, 16.721], [7.902, 9.155, 18.611], [9.212, 10.038, 13.013], [5.764, 3.941, 13.978], [8.981, 3.724, 14.656]]}, "run_times": ["melt and quench of 2 cells with the learned potential PET-MAD, 64 runs (162 atoms): 2,088 to 6,656 s each on 4 vCPUs (AMD EPYC, Intel Xeon).", "r²SCAN relaxation, 127 runs (162 atoms): 109 to 982 s each on 16 vCPUs (AMD EPYC, Intel Xeon).", "HSE06 single point, 4 runs (162 atoms): 477 to 1,001 s each on 16 vCPUs (AMD EPYC, Intel Xeon)."]}